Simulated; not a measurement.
{"formula": "TaNbO2N2", "space_group": "C2/m", "property": "lattice thermal conductivity", "of": {"temperature_K": 300}, "method": {"name": "the phonons' Boltzmann equation with three-phonon, four-phonon and isotope scattering, and wave-like tunnelling between branches, on forces from r²SCAN", "program": "The DFT code, phono3py 4.13 and FourPhonon 1.3, with our own scripts for the force constants", "known_error": "In our test of r²SCAN near 300 K on 44 crystals that are bonded in three dimensions, it lay typically 13% above single crystals' measured values and 50% above polycrystals', and one in ten was off by a factor of 2."}, "notes": ["Ta and Nb are ordered here on sites with like surroundings, over which a real sample may mix them at random. The conductivity is the ordered model's. Scattering by disorder is left out, so the disordered alloy's may be several times lower, above all where it mixes unlike masses.", "The conductivity is a mean over directions, for the perfect lattice as it is at 0 K, whether or not that survives to this temperature.", "The force constants were fitted to the forces in 118 randomly displaced supercells, with Born charges found by perturbation theory with r²SCAN.", "The strongest bonds set the cubic forces' share, which says little of a loosely held atom.", "The carriers' medians are weighted by the heat that each mode carries, and that of the free path needn't be the product of the other two. These medians follow whichever modes still carry the heat, so more scattering can raise them.", "Branches are counted from the lowest at each wavevector.", "The phonons' mesh has 910 wavevectors, and a listed mode's share of the heat is that of all its equivalent wavevectors together. The modes nearest Γ also stand for the longer waves that the mesh misses, so their shares, and those of the lowest frequencies, depend on the mesh.", "Tunnelling between branches is in the conductivity, and is left out of the shares of the heat and of the medians.", "Wavevectors q are in the reciprocal axes of the conventional cell.", "The values leave out spin–orbit coupling.", "The remaining notes are on the crystal's structure and ground state.", "The gap in r²SCAN is typically 20 to 30% too narrow, by our tests."], "structure": {"cell": {"a": 13.086, "b": 3.855, "c": 6.746, "beta": 107.77}, "sites": [["Ta", "4i", 0.1046, 0, 0.211], ["Nb", "4i", 0.1857, 0, 0.8065], ["O", "4i", 0.1411, 0, 0.5068], ["O", "4i", 0.3681, 0, 0.7905], ["N", "4i", 0.0539, 0, 0.8625], ["N", "4i", 0.2575, 0, 0.148]], "relaxed_in": "r²SCAN", "starting_structure": "a calculated one, made by putting other elements into a structure from the Materials Project or the Crystallography Open Database and relaxing it with the learned potential PET-OMat"}, "values": {"conductivity_W_per_m_K": 8.1, "conductivity_by_axis_W_per_m_K": {"a": 6.3, "b": 12, "c": 6.0}, "principal_conductivities_W_per_m_K": [6.0, 6.5, 12], "isotopically_pure_conductivity_W_per_m_K": 8.1, "conductivity_in_100_nm_grains_W_per_m_K": 5.2, "conductivity_by_axis_within_one_100_nm_grain_W_per_m_K": {"a": 3.7, "b": 8.3, "c": 3.6}, "frequency_below_which_heat_is_carried_in_100_nm_grains_cm-1": {"50%": 89, "90%": 333}, "percent_of_heat_by_the_lowest_three_branches_in_100_nm_grains": 53, "lattice_thermal_diffusivity_mm2_per_s": 3.6, "isochoric_heat_capacity_MJ_per_m3_K": 2.28, "heat_carriers": {"median_free_path_nm": 41, "median_speed_km_per_s": 3.0, "median_lifetime_ps": 9.7, "percent_of_heat_capacity_that_carries_half_the_heat": 0.96}, "frequency_below_which_heat_is_carried_cm-1": {"50%": 63, "90%": 262}, "percent_of_heat_by_frequency_cm-1": {"0 to 50": 39, "50 to 100": 30, "100 to 150": 11, "150 to 200": 5, "200 to 250": 3, "250 to 300": 3, "300 to 350": 2, "350 to 400": 1, "over 400": 5}, "percent_of_heat_by_branch": {"1": 32, "2": 24, "3": 12, "4": 3, "5": 4, "6": 3, "7 to 36": 20}, "modes_that_carry_the_most_heat": [{"branch": 1, "at": "q = (0, 1/13, 0)", "equivalent_wavevectors": 2, "frequency_cm-1": 19, "speed_km_per_s": 2.9, "lifetime_ps": 280, "percent_of_heat": 3.4}, {"branch": 1, "at": "q = (1/5, 0, 0)", "equivalent_wavevectors": 2, "frequency_cm-1": 14, "speed_km_per_s": 2.6, "lifetime_ps": 450, "percent_of_heat": 3.1}, {"branch": 2, "at": "q = (0, 1/13, 0)", "equivalent_wavevectors": 2, "frequency_cm-1": 20, "speed_km_per_s": 3.2, "lifetime_ps": 190, "percent_of_heat": 2.7}, {"branch": 1, "at": "q = (1/5, 1/13, 0)", "equivalent_wavevectors": 4, "frequency_cm-1": 27, "speed_km_per_s": 3.5, "lifetime_ps": 81, "percent_of_heat": 2.2}, {"branch": 1, "at": "q = (0, 1/13, 1/7)", "equivalent_wavevectors": 4, "frequency_cm-1": 29, "speed_km_per_s": 2.9, "lifetime_ps": 110, "percent_of_heat": 2.2}, {"branch": 2, "at": "q = (1/5, 0, 0)", "equivalent_wavevectors": 2, "frequency_cm-1": 18, "speed_km_per_s": 4.0, "lifetime_ps": 120, "percent_of_heat": 2.1}, {"branch": 2, "at": "q = (0, 0, 1/7)", "equivalent_wavevectors": 2, "frequency_cm-1": 21, "speed_km_per_s": 2.6, "lifetime_ps": 190, "percent_of_heat": 1.9}, {"branch": 1, "at": "q = (1/5, 0, −1/7)", "equivalent_wavevectors": 2, "frequency_cm-1": 23, "speed_km_per_s": 2.8, "lifetime_ps": 160, "percent_of_heat": 1.9}], "heat_capacity_weighted_anharmonic_linewidth_percent_of_frequency": 2.2, "cubic_forces_at_classical_thermal_displacements_percent_of_harmonic": 13, "four_phonon_percent_of_heat_carrying_phonons_scattering": 7, "tunnelling_percent_of_conductivity": 5}, "ground_state": {"method": "r²SCAN", "program": "dft", "energy_above_hull_meV_per_atom": 41, "magnetic_order": "none"}, "notes_on_the_results": {"notes": ["The direction of the lowest principal value lies 16° from c.", "The conductivity would be 8% higher without four-phonon scattering, and unchanged in the relaxation-time approximation.", "Our own correction for the longest sound waves, which phono3py's mesh samples poorly, gives 12% of the conductivity.", "The grains' walls are taken to scatter every phonon. The conductivity in grains includes 0.43 W/(m K) of tunnelling, which was calculated again with the walls' scattering added to the modes' widths. The values by axis within one grain include tunnelling.", "Tunnelling isn't calculated again for the mean values without four-phonon scattering and with one isotope of each element, but is held at 0.42 W/(m K).", "By the fitted force constants, the lowest optical mode at Γ is 73 cm⁻¹, moving the atoms mostly along b, with 94% of its kinetic energy on Ta; and the lowest mode of the waves that double the cell, at q = (0, 0, 1/2), is 46 cm⁻¹, moving the atoms mostly along b, with 69% of its kinetic energy on Ta and 20% on Nb. A mode can be low because its atoms are heavy, so these shares needn't show which atom is held most loosely.", "A separate calculation of its harmonic spectrum, by frozen waves, found no imaginary mode at its own wavevectors."]}, "run_times": {"this_property": ["Drawing of randomly displaced supercells: 2 s on 4 vCPUs (AMD EPYC).", "r²SCAN single point, 94 runs: from 9 s (48 atoms, 4 k-points) to 26 s (60 atoms, 4 k-points) on 4 vCPUs (AMD EPYC), summing to 24 min.", "r²SCAN single point, 28 runs: from 7 s to 18 s (both of those: 60 atoms, 2×2×2 k-mesh) on 16 vCPUs (AMD EPYC), summing to 5.2 min.", "r²SCAN DFPT permittivity and Born charges with their ground state (12 atoms, 96 k-points, further k-points of its own for the field's response): 3 s on one H100 GPU.", "phono3py and FourPhonon, phonon Boltzmann transport with three-phonon scattering and randomly sampled four-phonon processes, after a fit of force constants to given forces (12 atoms, 910 three-phonon q-points): 5.6 min on 16 vCPUs (AMD EPYC).", "Together these used 4.5 vCPU-hours and 3 s of an H100."]}}